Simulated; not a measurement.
{"film": "amorphous ZrSiO₄", "guest": "Ta", "method": "Plane-wave PAW DFT in our DFT code, at Γ, in fixed periodic cells with one added atom of the guest. Many starts were proposed by a learned potential, and r²SCAN found every structure here, with a cutoff of 330 eV, coarse grids and a held total spin. Energies are single points at those structures, with a free spin and the program's search for lower electronic states, in r²SCAN, r²SCAN+rVV10 and PBEsol at 570 eV, and in HSE06 and DD-PBE0 at 510 eV. (The cutoffs are smooth, and the program's warnings quote their upper ends, 10% higher.) Another method may prefer another site, spin or path than r²SCAN's. DD-PBE0 is PBE0 with 1/ε∞ of exact exchange, here 0.3. A full shell with a wide gap was tested for a magnetic state only in r²SCAN. There is no spin–orbit coupling, and no thermal or zero-point term. A cell's highest filled and lowest empty Kohn–Sham levels are given where they lie at the guest, shifted for its images, which can put them outside the gap.", "cells": "The film is modelled by 6 periodic cells, with no surface, which were chosen from 8 for a low energy, a wide gap and few dangling bonds. First the learned potential PET-MAD-S 1.6 quenched them from the melt at a median rate of about 70 K/ps, with springs to keep hot anions from pairing. r²SCAN, in an earlier build of our DFT code, then aged each by keeping whichever of over 100 local disturbances lowered it, and r²SCAN+rVV10 relaxed it to zero stress. This record uses 2 of them.", "check_against_measurements": "We found no measured energy of solution or charge level to check these against. Ten ions' bonds in silica, two silicate glasses and As₂Se₃ were a mean of 3.7% from those in X-ray absorption, and mostly too long, which missed our mark of 3%. The measured ions have compensating charges nearby, which these lack, and six are in a glass of another composition.", "known_errors": "Cells scatter by a median 0.14 eV, and in 10 trials another seed's first search moved the stablest energy by a mean of 0.15 eV (each about 6% of a typical one), and at worst by 0.65 eV. In cells four times as large, 9 energies at charge +1 moved by a mean of 0.02 eV (about 1%), 16 at +2 by 0.10 eV (2%), and 10 at higher charges by 0.25 eV (5%), and at worst by 0.53 eV. About a tenth of charged sites have a potential that is centred away from the guest, and can be further off. VASP's r²SCAN, at the same structures, differed from 21 energies of solution by a mean of 0.04 eV (1.5%). A search twice as hard found a site over 0.1 eV lower for 16 of 81 charges, and ended that much higher for 3. Real films have rarer and deeper sites, and other defects, than a few small cells do, and their density may differ.", "film_alone": {"atoms_in_a_cell": {"O": 72, "Si": 18, "Zr": 18}, "density_g_per_cm3": 3.84, "r²SCAN_permittivity_at_Γ_as_a_median_of_three_cells": {"static": 10.43, "optical": 3.29}, "gap_at_Γ_eV": {"r²SCAN": 4.34, "r²SCAN+rVV10": 4.32, "PBEsol": 3.81, "HSE06": 5.51, "DD-PBE0": 6.78}}, "definitions": "An energy of solution is that of moving one atom from its own crystal (bcc Ta, relaxed in each semilocal method on a dense mesh), or from the vacuum, to the lowest site found in a cell. Any electrons go to or from the middle of that method's gap. A real contact sets another Fermi level, and each eV higher adds the charge × 1 eV, so a negative energy needn't mean that the metal dissolves. A charge is the whole cell's, and needn't be the guest's oxidation state. Its images are corrected by Kumagai and Oba's scheme. Charges from 0 to +5 were tried. A learned potential relaxed over 100 starts in a cell, in its voids and its bonds, and at each charge r²SCAN relaxed the lowest few and some others. In cell 1 r²SCAN also started from low sites found there for Mo, Al and W. In cell 2 r²SCAN also started from low sites found there for Au, Ti and Mo. The guest replaces no atom, so a slow reaction with the film could end lower. A charge has values only if r²SCAN leaves no loose electron, hole or spin in the film in at least half of the cells, though the film's own bonds may take up or give a pair of electrons. A level under 0 or over the gap lies in a band. Two of the film's atoms count as bonded up to 0.33 Å over their covalent radii's sum, unless both are Si, Ge, B or P and they share two or more N, O or C neighbours. A bond is listed as broken or made only if their distance also changes by over 0.5 Å, and a metal's contacts with metals, Si or Ge aren't listed.", "stablest_charge_at_mid-gap": {"r²SCAN": "+5", "r²SCAN+rVV10": "+5", "PBEsol": "+5", "HSE06": "+5", "DD-PBE0": "+5"}, "its_mean_energy_of_solution_eV": {"from_its_crystal": {"r²SCAN": -2.89, "r²SCAN+rVV10": -2.98, "PBEsol": -2.49}, "from_the_free_atom": {"r²SCAN": -10.81, "r²SCAN+rVV10": -11.29, "PBEsol": -11.42, "HSE06": -11.4, "DD-PBE0": -11.72}}, "references'_moments_μB": {"the_free_atom": 3.0}, "mean_charge_levels_over_the_valence_edge_eV": {"r²SCAN": {"+5/+3": 2.7, "+3/+1": 3.43, "+1/0": 3.74}, "r²SCAN+rVV10": {"+5/+3": 2.69, "+3/+1": 3.41, "+1/0": 3.7}, "PBEsol": {"+5/+3": 2.33, "+3/+1": 3.1, "+1/0": 3.55}, "HSE06": {"+5/+3": 3.51, "+3/+1": 4.25, "+1/0": 4.7}, "DD-PBE0": {"+5/+4": 4.21, "+4/+3": 4.25, "+3/+1": 4.95, "+1/0": 5.39}}, "methods_agree_on": {"the_stablest_charge": true, "the_sign_from_its_crystal": true, "the_sign_from_the_free_atom": true}, "by_charge": {"0": {"mean_from_its_crystal_eV": {"r²SCAN": 2.28, "r²SCAN+rVV10": 2.12, "PBEsol": 2.4}, "mean_from_the_free_atom_eV": {"r²SCAN": -5.64, "r²SCAN+rVV10": -6.18, "PBEsol": -6.54, "HSE06": -4.97, "DD-PBE0": -4.94}, "r²SCAN_lowest_sites": {"cell 1": {"from_its_crystal_eV": 1.86, "film's_bonds_changed": {"broken": {"Zr–O": 11}, "made": {"Zr–O": 10, "Si–O": 1}}, "neighbours_Å": "O 1.92, O 1.95, O 2.08, O 2.20, O 2.22, O 2.88", "guest's_Bader_charge_e": 1.96, "cell's_moment_μB": 3.0, "guest's_Hirshfeld_moment_μB": 0.54, "atoms_within_3.6_Å_of_the_guest_xyz": "O 0.43 1.73 -0.70; O 0.86 -1.18 -1.29; O -1.44 -1.38 0.59; O 0.64 -1.45 1.53; O -0.83 1.21 1.67; O 2.44 0.10 1.52; Si -0.72 -2.40 1.62; Zr -2.89 -0.51 -0.50; Zr -1.51 2.60 0.03; Si 1.77 -0.82 2.65; Si 0.81 -2.47 -2.24; Si -0.42 1.32 3.22"}, "cell 2": {"from_its_crystal_eV": 2.69, "film's_bonds_changed": {"broken": {"Zr–O": 10}, "made": {"Zr–O": 8}}, "neighbours_Å": "O 1.97, O 2.10, O 2.12, O 2.18, O 2.56, O 2.69, Zr 2.84", "guest's_Bader_charge_e": 1.33, "cell's_moment_μB": 1.0, "guest's_Hirshfeld_moment_μB": 0.43, "highest_filled_level": {"over_the_film's_valence_edge_eV": 2.57, "share_on_the_guest": 0.33}, "lowest_empty_level": {"over_the_film's_valence_edge_eV": 3.62, "share_on_the_guest": 0.33}, "atoms_within_3.6_Å_of_the_guest_xyz": "O 0.04 -1.95 -0.20; O -0.71 -0.38 1.94; O 0.64 1.52 1.33; O 1.54 -0.28 -1.52; O 2.18 -0.94 0.96; O 1.17 2.20 -1.00; Zr -2.41 0.60 -1.36; Si 0.22 0.73 2.75; Si 2.22 1.19 -1.75; Zr -0.54 3.14 -0.13; Zr 2.39 -2.19 -0.77; Si -0.79 -3.25 0.34; Zr -2.80 -1.06 1.64"}}}, "+1": {"mean_from_its_crystal_eV": {"r²SCAN": 0.71, "r²SCAN+rVV10": 0.58, "PBEsol": 0.75}, "mean_from_the_free_atom_eV": {"r²SCAN": -7.21, "r²SCAN+rVV10": -7.72, "PBEsol": -8.18, "HSE06": -6.91, "DD-PBE0": -6.94}, "r²SCAN_lowest_sites": {"cell 1": {"from_its_crystal_eV": 0.1, "charge_correction_in_that_eV": 0.1, "film's_bonds_changed": {"broken": {"Zr–O": 11}, "made": {"Zr–O": 9, "Si–O": 1}}, "neighbours_Å": "O 1.93, O 1.95, O 2.07, O 2.22, O 2.22, O 2.87", "guest's_Bader_charge_e": 1.96, "cell's_moment_μB": 2.0, "guest's_Hirshfeld_moment_μB": 0.55, "highest_filled_level": {"over_the_film's_valence_edge_eV": 3.26, "share_on_the_guest": 0.44}, "atoms_within_3.6_Å_of_the_guest_xyz": "O 0.45 1.73 -0.72; O 0.85 -1.17 -1.31; O -1.46 -1.34 0.62; O 0.65 -1.51 1.49; O -0.77 1.23 1.68; O 2.43 0.10 1.53; Si -0.74 -2.41 1.60; Zr -2.91 -0.51 -0.50; Zr -1.51 2.59 0.03; Si 1.75 -0.86 2.61; Si 0.80 -2.46 -2.25; Si -0.37 1.30 3.23"}, "cell 2": {"from_its_crystal_eV": 1.31, "charge_correction_in_that_eV": 0.25, "film's_bonds_changed": {"broken": {"Si–O": 4, "Zr–O": 1}, "made": {"Si–O": 2, "Si–Si": 1}}, "neighbours_Å": "O 1.83, O 1.84, O 1.88, O 2.10, Si 2.63", "guest's_Bader_charge_e": 2.69, "cell's_moment_μB": 0, "lowest_empty_level": {"over_the_film's_valence_edge_eV": 3.93, "share_on_the_guest": 0.33}, "atoms_within_3.6_Å_of_the_guest_xyz": "O 1.75 -0.03 0.52; O -1.06 -1.43 0.47; O -0.68 1.28 -1.19; O 0.44 -1.22 -1.65; Si -0.40 1.52 2.10; Zr -1.30 -2.57 -1.19; O 1.12 2.39 1.91; Si 1.88 -1.24 -2.41; Si -0.57 2.83 -1.67; O -2.97 -1.11 -1.63; Zr 3.06 1.36 1.22"}}}, "+2": {"mean_from_its_crystal_eV": {"r²SCAN+rVV10": -0.39, "PBEsol": -0.07}, "mean_from_the_free_atom_eV": {"r²SCAN": -8.19, "r²SCAN+rVV10": -8.69, "PBEsol": -9.01, "HSE06": -8.04, "DD-PBE0": -8.09}, "r²SCAN_lowest_sites": {"cell 1": {"from_its_crystal_eV": -1.18, "charge_correction_in_that_eV": 0.5, "film's_bonds_changed": {"broken": {"Zr–O": 11, "Si–O": 1}, "made": {"Zr–O": 11, "Si–O": 1}}, "neighbours_Å": "O 1.89, O 2.02, O 2.05, O 2.11, O 2.13, O 2.20", "guest's_Bader_charge_e": 2.65, "cell's_moment_μB": 1.0, "guest's_Hirshfeld_moment_μB": 0.63, "highest_filled_level": {"over_the_film's_valence_edge_eV": 2.83, "share_on_the_guest": 0.52}, "atoms_within_3.6_Å_of_the_guest_xyz": "O 0.44 -1.22 -1.37; O -0.11 1.81 -0.88; O -1.99 0.08 -0.50; O 1.58 -0.06 1.40; O -0.15 -1.63 1.36; O -1.11 1.13 1.53; Si 0.99 -1.13 2.54; Zr -2.17 2.25 -0.24; Si -1.58 -2.60 1.30; Si -0.86 1.10 3.12; Si 0.22 -2.54 -2.30; Zr 1.74 2.58 -1.52; O 2.13 2.68 0.57; O -0.16 -0.36 3.56"}, "cell 2": {"charge_correction_in_that_eV": 0.67, "film's_bonds_changed": {"broken": {"Zr–O": 5}, "made": {"Si–O": 1, "Zr–O": 4}}, "neighbours_Å": "O 1.93, O 2.03, O 2.04, O 2.12, O 2.81", "guest's_Bader_charge_e": 2.07, "cell's_moment_μB": 1.0, "guest's_Hirshfeld_moment_μB": 0.65, "highest_filled_level": {"over_the_film's_valence_edge_eV": 2.93, "share_on_the_guest": 0.44}, "atoms_within_3.6_Å_of_the_guest_xyz": "O -0.37 -1.86 0.31; O 1.68 0.20 1.12; O -1.34 0.38 -1.49; O -0.34 1.98 0.70; O 1.16 -1.13 -2.30; Zr 0.35 0.12 2.86; Si -0.71 -2.59 1.72; Si 0.23 3.40 0.18; O 0.45 -2.12 2.83; O -1.45 1.15 3.08"}}}, "+3": {"mean_from_its_crystal_eV": {"r²SCAN": -1.82, "r²SCAN+rVV10": -1.92, "PBEsol": -1.64}, "mean_from_the_free_atom_eV": {"r²SCAN": -9.74, "r²SCAN+rVV10": -10.22, "PBEsol": -10.57, "HSE06": -9.9, "DD-PBE0": -10.04}, "r²SCAN_lowest_sites": {"cell 1": {"from_its_crystal_eV": -2.37, "charge_correction_in_that_eV": 1.16, "film's_bonds_changed": {"broken": {"Zr–O": 11, "Si–O": 1}, "made": {"Zr–O": 11, "Si–O": 1}}, "neighbours_Å": "O 1.85, O 1.88, O 1.90, O 2.08, O 2.12, O 2.28", "guest's_Bader_charge_e": 3.02, "cell's_moment_μB": 0, "atoms_within_3.6_Å_of_the_guest_xyz": "O 0.22 1.67 -0.78; O 0.59 -1.20 -1.33; O -1.85 0.00 -0.41; O 1.55 -0.01 1.39; O -0.17 -1.60 1.39; O -1.12 1.22 1.56; Si 0.99 -1.08 2.57; Zr -2.11 2.41 -0.08; Si -1.56 -2.62 1.33; Si 0.31 -2.49 -2.29; Si -0.84 1.17 3.16; O -0.15 -0.30 3.58"}, "cell 2": {"from_its_crystal_eV": -1.27, "charge_correction_in_that_eV": 0.72, "film's_bonds_changed": {"broken": {"Zr–O": 14, "Si–O": 3}, "made": {"Zr–O": 13, "Si–O": 3}}, "neighbours_Å": "O 1.80, O 1.98, O 1.99, O 2.08, O 2.08", "guest's_Bader_charge_e": 2.53, "cell's_moment_μB": 0}}}, "+4": {"mean_from_its_crystal_eV": {"r²SCAN+rVV10": -2.43, "PBEsol": -2.02}, "mean_from_the_free_atom_eV": {"r²SCAN": -10.25, "r²SCAN+rVV10": -10.73, "PBEsol": -10.95, "HSE06": -10.65, "DD-PBE0": -10.9}, "r²SCAN_lowest_sites": {"cell 1": {"charge_correction_in_that_eV": 1.99, "film's_bonds_changed": {"broken": {"Zr–O": 10}, "made": {"Zr–O": 11, "Si–O": 1}}, "neighbours_Å": "O 1.89, O 1.90, O 2.08, O 2.08, O 2.22, O 2.23", "guest's_Bader_charge_e": 2.7, "cell's_moment_μB": 1.0, "guest's_Hirshfeld_moment_μB": 0.43, "highest_filled_level": {"over_the_film's_valence_edge_eV": 1.65, "share_on_the_guest": 0.34}, "atoms_within_3.6_Å_of_the_guest_xyz": "O 0.54 -1.01 -1.50; O 0.16 1.70 -0.83; O -1.61 -1.30 0.24; O 1.58 0.23 1.34; O 0.35 -1.76 1.31; O -1.20 1.15 1.48; Si 1.22 -0.95 2.53; Si -1.13 -2.52 1.29; Zr -1.92 2.67 0.03; Si -0.78 1.18 3.07; Si 0.36 -2.31 -2.46; O -0.07 -0.28 3.45; Zr -3.35 -0.77 -0.62"}, "cell 2": {"from_its_crystal_eV": -2.24, "charge_correction_in_that_eV": 1.41, "film's_bonds_changed": {"broken": {"Zr–O": 14, "Si–O": 3}, "made": {"Zr–O": 13, "Si–O": 3}}, "neighbours_Å": "O 1.78, O 1.99, O 1.99, O 2.04, O 2.05", "guest's_Bader_charge_e": 2.71, "cell's_moment_μB": 1.0, "guest's_Hirshfeld_moment_μB": 0.46, "highest_filled_level": {"over_the_film's_valence_edge_eV": 2.24, "share_on_the_guest": 0.36}, "atoms_within_3.6_Å_of_the_guest_xyz": "O -0.71 -1.41 -0.84; O 1.96 0.06 -0.35; O -0.26 1.53 -1.25; O 0.47 -0.78 1.82; O -1.36 0.78 1.33; Zr 1.67 1.23 -2.09; Si 0.93 -2.38 1.78; O 1.91 -2.59 0.48; Zr -0.62 0.31 3.31; O -0.46 -3.18 1.52; Si -2.84 1.34 1.74"}}}, "+5": {"mean_from_its_crystal_eV": {"r²SCAN": -2.89, "r²SCAN+rVV10": -2.98, "PBEsol": -2.49}, "mean_from_the_free_atom_eV": {"r²SCAN": -10.81, "r²SCAN+rVV10": -11.29, "PBEsol": -11.42, "HSE06": -11.4, "DD-PBE0": -11.72}, "r²SCAN_lowest_sites": {"cell 1": {"from_its_crystal_eV": -2.77, "charge_correction_in_that_eV": 3.15, "film's_bonds_changed": {"broken": {"Zr–O": 11}, "made": {"Zr–O": 12, "Si–O": 1}}, "neighbours_Å": "O 1.85, O 1.87, O 1.97, O 2.08, O 2.19, O 2.20", "guest's_Bader_charge_e": 3.01, "cell's_moment_μB": 0, "lowest_empty_level": {"over_the_film's_valence_edge_eV": 2.82, "share_on_the_guest": 0.45}, "atoms_within_3.6_Å_of_the_guest_xyz": "O -0.05 1.63 -0.88; O 0.63 -1.04 -1.43; O 1.50 0.12 1.27; O -1.72 -1.18 0.07; O 0.15 -1.76 1.31; O -1.31 1.11 1.37; Si 1.07 -1.00 2.53; Si -1.34 -2.45 1.18; Si -0.91 1.17 2.98; Si 0.27 -2.25 -2.48; O -0.21 -0.28 3.40; Zr -2.09 2.75 0.04; O 2.05 2.91 0.40"}, "cell 2": {"from_its_crystal_eV": -3.01, "charge_correction_in_that_eV": 2.31, "film's_bonds_changed": {"broken": {"Zr–O": 14, "Si–O": 3}, "made": {"Zr–O": 12, "Si–O": 3}}, "neighbours_Å": "O 1.77, O 1.94, O 1.94, O 2.00, O 2.01", "guest's_Bader_charge_e": 2.99, "cell's_moment_μB": 0, "atoms_within_3.6_Å_of_the_guest_xyz": "O -0.69 -1.40 -0.84; O -0.13 1.44 -1.29; O 1.88 0.00 -0.48; O 0.50 -0.77 1.77; O -1.35 0.76 1.28; Zr 1.85 1.26 -2.15; Si 0.96 -2.38 1.76; O 1.93 -2.58 0.45; Zr -0.60 0.33 3.31; O -0.42 -3.16 1.50; Si -2.85 1.32 1.72"}}}}, "doubts": ["Some of these results are doubtful; see the notes after them."], "notes_on_the_results": {"doubts": ["At charge 0 in cell 1, in r²SCAN, r²SCAN+rVV10, PBEsol, HSE06 and DD-PBE0, an electron lies in the film, away from the guest.", "At charge +1 in cell 1, in r²SCAN, r²SCAN+rVV10, PBEsol, HSE06 and DD-PBE0, an electron lies in the film, away from the guest.", "At charge +1 in cell 1, the state in PBEsol has a moment of about 0 μB, but the structure was found with 2."]}, "run_times": ["the guest's starting places, by geometry alone, 2 runs: 5 to 7 s each on 4 vCPUs (AMD EPYC 9755).", "relaxations with a learned potential, and not DFT, 24 runs (109 atoms): 5 to 22 s each on one shared H100.", "relaxations at each charge, in r²SCAN at the searches' cutoff, in our DFT code, 2 runs (109 atoms): 232 to 254 s each on one H100.", "relaxations at each charge, in r²SCAN at the searches' cutoff, in our DFT code, 13 runs (109 atoms): 243 to 3,455 s each on 4 vCPUs (AMD EPYC 9755).", "relaxations of the film with the guest taken out, in r²SCAN at the searches' cutoff, in our DFT code, 4 runs (108 atoms): 293 to 1,205 s each on 4 vCPUs (AMD EPYC 9755).", "single points in r²SCAN, with the search for lower states, in our DFT code, 4 runs (108 atoms): 88 to 631 s each on 8 vCPUs (AMD EPYC 9755).", "single points in r²SCAN, then r²SCAN+rVV10, then PBEsol, with the search for lower states, in our DFT code, 14 runs (108 to 109 atoms): 109 to 563 s each on 8 vCPUs (AMD EPYC, AMD EPYC 9755).", "single points in HSE06, then DD-PBE0, with the search for lower states, in our DFT code, 2 runs (108 atoms): 16 to 18 s each on one H200.", "single points in HSE06, then DD-PBE0, with the search for lower states, in our DFT code, 12 runs (109 atoms): 17 to 62 s each on one H100.", "the free atom in r²SCAN, in our DFT code (1 atoms): 185 s on 8 vCPUs (Intel Xeon).", "the free atom in r²SCAN+rVV10, in our DFT code (1 atoms): 312 s on 8 vCPUs (Intel Xeon).", "the free atom in PBEsol, in our DFT code (1 atoms): 91 s on 8 vCPUs (AMD EPYC).", "the free atom in HSE06, in our DFT code (1 atoms): 146 s on 8 vCPUs (AMD EPYC).", "the free atom in DD-PBE0, in our DFT code (1 atoms): 202 s on 8 vCPUs (AMD EPYC).", "the guest's own crystal, relaxed in r²SCAN, in our DFT code (1 atoms): 25 s on 8 vCPUs (Intel Xeon).", "the guest's own crystal, relaxed in r²SCAN+rVV10, in our DFT code (1 atoms): 25 s on 8 vCPUs (Intel Xeon).", "the guest's own crystal, relaxed in PBEsol, in our DFT code (1 atoms): 19 s on 8 vCPUs (AMD EPYC)."]}